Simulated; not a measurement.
{"formula": "BaSrTe2", "space_group": "R-3m", "property": "relaxed structure and formation energy", "method": {"name": "r²SCAN+rVV10", "program": "dft", "known_error": "On compounds with a large volume per atom in our tests, it missed measured formation enthalpies by 0.06 eV per atom and volumes by 1.7% on average. Its competing phases and elements may have used any of our builds. Put on one zero, their energies agreed within 0.13 meV per atom in nine of ten, but about one magnetic run in fifty ended in another state."}, "notes": ["A learned potential took the relaxation's first steps, and DFT finished it. No distortion of lower symmetry was looked for, except any that an order of spins or orbitals brings, so the crystal may be unstable against one.", "The values with spin–orbit coupling rest on a further run, with no atom moved. All the others leave it out.", "The hull is built from a list of measured and predicted phases of these elements, in the same method. Most of those were relaxed by a learned potential and then loosely by DFT, which in a few left the potential's cell as it was.", "The formation energy is relative to bcc Ba, fcc Sr (ferromagnetic in r²SCAN+rVV10, unlike the real metal; the moments lower that metal by about 8 meV per Sr atom) and trigonal Te.", "Our list of phases has no other structure of this formula, so none was compared.", "The gap in r²SCAN+rVV10 is typically 20 to 30% too narrow, by our tests.", "With spin–orbit coupling a gap in r²SCAN+rVV10 is usually too narrow, so it needn't be nearer the real one than the gap without."], "structure": {"cell": {"a": 4.836, "c": 23.716}, "sites": [["Ba", "3a", 0, 0, 0], ["Sr", "3b", 0, 0, 0.5], ["Te", "6c", 0, 0, 0.2457]], "relaxed_in": "r²SCAN+rVV10", "before_relaxation": {"source": "a calculated one from the Alexandria database", "space_group": "R-3m", "cell": {"a": 4.881, "c": 23.917}, "sites": [["Ba", "3a", 0, 0, 0], ["Sr", "3b", 0, 0, 0.5], ["Te", "6c", 0, 0, 0.2456]]}}, "values": {"formation_energy_eV_per_atom": -2.07, "energy_above_hull_meV_per_atom": 7, "cohesive_energy_eV_per_atom": 4.36, "band_gap_eV": 1.94, "gap_is_direct": false, "least_direct_gap_eV": 2.5, "density_g_per_cm3": 4.98, "volume_Å3_per_atom": 40.02, "magnetic_order": "none", "formation_energy_with_spin_orbit_eV_per_atom": -2.063, "band_gap_with_spin_orbit_eV": 1.68, "least_direct_gap_with_spin_orbit_eV": 2.26, "dimensions_of_bonding": 3, "is_polar": false, "nearest_neighbours_Å": {"Sr–Te": 3.36, "Ba–Te": 3.48}, "neighbours": {"Ba": "6 Te at 3.48 Å [BaTe₆ octahedron]", "Sr": "6 Te at 3.36 Å [SrTe₆ octahedron]", "Te": "3 Sr at 3.36 Å and 3 Ba at 3.48 Å"}, "lowest_mixture_of_other_formulas": [{"formula": "BaTe", "space_group": "Fm-3m", "share_of_atoms": 0.5, "formation_energy_eV_per_atom": -2.114, "structure_is_from": "the Materials Project"}, {"formula": "SrTe", "space_group": "Fm-3m", "share_of_atoms": 0.5, "formation_energy_eV_per_atom": -2.04, "structure_is_from": "the Materials Project"}], "energy_above_that_mixture_meV_per_atom": 7}, "notes_on_the_results": {"notes": ["Through its 6 Te, Ba shares edges with 6 Ba and 6 Sr, and corners with 6 Sr. Through its 6 Te, Sr shares edges with 6 Ba and 6 Sr, and corners with 6 Ba.", "The relaxed crystal is itself among the listed phases, one from Alexandria.", "No moments survive from a start with parallel spins.", "The band gap is indirect, from Γ to the zone-boundary point k = (0, 0.5, 1). The least direct gap lies at the zone-boundary point k = (0, 0.5, 1). Here k is in the reciprocal axes of the conventional cell."]}, "run_times": {"relaxation_and_ground_state": ["The learned potential PET-MAD, first guess at the structure, which DFT may not use (4 atoms): 10 s on 4 vCPUs (AMD EPYC).", "r²SCAN+rVV10 single point, 2 runs (4 atoms): 6 s (32 k-points) and 9 s (64 k-points, spin-polarised) on 4 vCPUs (AMD EPYC).", "r²SCAN+rVV10 relaxation, 2 runs (4 atoms): 7 s (64 k-points, 4 steps) and 11 s (256 k-points, 3 steps) on 4 vCPUs (AMD EPYC).", "r²SCAN+rVV10 single point with band energies, 2 runs (4 atoms, 64 k-points): 7 s (bands at 9 k-points) and 8 s (bands at 48 k-points) on 4 vCPUs (AMD EPYC).", "r²SCAN+rVV10+SOC single point with band energies (4 atoms, 32 k-points, bands at 10 k-points): 11 s on 4 vCPUs (AMD EPYC).", "r²SCAN+rVV10+SOC single point with band energies (4 atoms, 32 k-points, with a search for the band edges over many further k-points): 6 s on 16 vCPUs (AMD EPYC).", "Together these used 6.2 vCPU-minutes."]}}